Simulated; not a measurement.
{"formula": "LuVO4", "space_group": "I4_1/amd", "property": "the optical frequencies, with the atoms that move in each", "method": {"name": "lattice dynamics at Γ, starting from the crystal as relaxed in optB86b-vdW", "program": "VASP 6.6.1", "run_in": "optB86b-vdW", "as_run": ["VASP calculated the vibrations at Γ from displacements in optB86b-vdW, for the relaxed crystal."], "in_general": "The harmonic frequencies at the zone centre of the primitive cell are calculated in the ground state's own method and magnetic order, for a metal or an insulator. They leave out the longitudinal shift, anharmonicity and the rest of the zone, so they can't show that a crystal is stable. Against 15 or more crystals' measurements, r²SCAN's and HSE06's highest frequency was typically 2 or 3% off, more if soft. Our DFT code gives the force constants, or VASP the forces on displaced atoms, from which our own scripts take them. The scripts impose the crystal's symmetry and the acoustic sum rule, and find the modes."}, "notes": ["VASP calculated the vibrations at Γ from displacements in optB86b-vdW, for the relaxed crystal."], "structure": {"origin_choice": 2, "cell": {"a": 7.038, "c": 6.225}, "sites": [["Lu", "4a", 0, 0.75, 0.125], ["V", "4b", 0, 0.25, 0.375], ["O", "16h", 0, 0.0626, 0.1993]], "relaxed_in": "optB86b-vdW", "starting_structure": "a measured one from the Crystallography Open Database"}, "values": {"lowest_optical_vibration_at_Γ_in_cm⁻¹": 85, "highest_vibration_at_Γ_without_the_longitudinal_shift_in_cm⁻¹": 900}, "notes_on_the_results": {"notes": ["Optical vibrations at Γ in cm⁻¹, each with the element that has the largest share of its kinetic energy: 85 (100% O), 105 (×2, 84% Lu), 112 (97% Lu), 153 (×2, 86% O), 178 (100% O), 178 (×2, 38% O), 186 (50% O), 237 (×2, 92% O), 249 (×2, 49% O), 256 (100% O), 263 (51% O), 305 (×2, 79% O), 344 (100% O), 370 (100% O), 382 (×2, 87% O), 437 (64% O), 442 (100% O), 479 (79% O), 786 (×2, 69% O), 815 (64% O), 828 (70% O), 841 (×2, 72% O), 881 (100% O), 900 (100% O). In a polar crystal these are the transverse frequencies.", "Each element's frequency in cm⁻¹, if one of its atoms moved in every primitive cell, all in step, with the other atoms held, as a root mean square over sites and directions: Lu 131, V 503 and O 496. The root mean square of all the frequencies at Γ, with the three acoustic ones as zero, is 457 cm⁻¹."]}, "run_times": {"this_calculation": ["VASP, optB86b-vdW forces in one displaced cell for Γ phonons, 8 runs (12 atoms, 5×5×5 k-mesh): 2.3 to 5.6 min each on 16 vCPUs (AMD EPYC), summing to 30 min."]}}